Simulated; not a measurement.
{"formula": "Ni4CuSb", "space_group": "C2/m", "property": "electric field gradients and quadrupole couplings", "method": {"name": "r²SCAN", "program": "our DFT code", "known_error": "In our tests on 74 crystals, 83 quadrupole couplings of various elements lay typically 10% from the measured ones, and within 25% four times in five, though small ones can be far off."}, "notes": ["The gradients are for atoms at rest. Vzz is the tensor's principal value of largest size. A coupling is the size of eQVzz/h, for the isotope's tabulated quadrupole moment Q (Stone, IAEA, INDC(NDS)-0833, 2021). A site's number counts its element's sites in the structure's order.", "Spin–orbit coupling is left out, which can move the gradients at and beside Sb. In our tests it moved some heavy elements' by next to nothing, and Bi's in Bi₂Se₃ by over half."], "caution": "Some of these results are doubtful; see the notes after them.", "structure": {"cell": {"a": 8.072, "b": 3.616, "c": 5.23, "beta": 108.79}, "sites": [["Ni", "4i", 0.3294, 0, 0.1554], ["Ni", "4i", 0.3346, 0, 0.6787], ["Cu", "2a", 0, 0, 0], ["Sb", "2c", 0, 0, 0.5]], "relaxed_in": "r²SCAN", "starting_structure": "a calculated one from the Alexandria database"}, "values": {"sites": {"Ni1": {"Vzz_1e21_V_per_m2": -2.56, "asymmetry": 0.04, "isotope": "61Ni", "quadrupole_coupling_size_MHz": 10.0, "highest_NQR_line_MHz": 5.02}, "Ni2": {"Vzz_1e21_V_per_m2": -1.82, "asymmetry": 0.86, "isotope": "61Ni", "quadrupole_coupling_size_MHz": 7.15, "highest_NQR_line_MHz": 3.99}, "Cu": {"Vzz_1e21_V_per_m2": 4.6, "asymmetry": 0.46, "Vzz_axis": "along c (towards a neighbouring Sb)", "isotope": "63Cu", "quadrupole_coupling_size_MHz": 24.5, "highest_NQR_line_MHz": 12.7}, "Sb": {"Vzz_1e21_V_per_m2": 7.36, "asymmetry": 0.45, "isotope": "121Sb", "quadrupole_coupling_size_MHz": 96.6, "highest_NQR_line_MHz": 27.9}}}, "ground_state": {"method": "r²SCAN", "program": "our DFT code", "energy_above_hull_meV_per_atom": 81, "magnetic_order": "none"}, "notes_on_the_results": {"notes": ["By Löwdin's projections, Cu's d orbitals hold 9.73 electrons, and dxy + dx²−y² − (dxz + dyz)/2 − dz² is +0.03, with z along the axis of Vzz. These counts move charge from anions to cations, so they compare only between sites with like neighbours, and to about 0.03 electron. A positive imbalance makes Vzz more positive, but uneven p orbitals, which aren't counted, often outweigh it.", "The gradient at Ni1 and Ni2 is less sure than the known error says. In our repeats of gradients over 0.3 × 10²¹ V/m² that passed our other checks, our DFT code's and VASP's sizes differed by over a quarter at 17 of 48 sites of Ni and 12 of 44 of Ir, against 4% of all others.", "At Ni1, Ni2 and Sb, a coarser mesh of k-points may change the gradient by up to a quarter, or by 0.04 × 10²¹ V/m² where it is small.", "Where the asymmetry is near 1, Vzz's sign and axis say little."]}, "run_times": {"this_property": ["Our DFT code, r²SCAN single point with electric field gradients, 2 runs (6 atoms): 23 s (2,800 k-points) and 43 s (6,084 k-points) on 16 vCPUs (AMD EPYC).", "Our DFT code, r²SCAN single point (6 atoms, 1,280 k-points): 47 s on 4 vCPUs (AMD EPYC).", "Together these used 21 vCPU-minutes."]}}